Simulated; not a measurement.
{"formula": "Li(H2SeO3)(HSeO3)", "space_group": "Pc", "property": "large polarons", "method": {"name": "r²SCAN, by Fröhlich's model and Feynman's solution of it, from the band masses, the Born charges and the vibrations at Γ", "program": "dft", "known_error": "In our tests on six simple semiconductors and halides, the electrons' coupling lay within 20% of the value that follows from measurements in five (listed by Devreese, arXiv:cond-mat/0004497) and was half of it in CuCl (whose measured phonon we took from memory), and holes, edges of d or f bands and compounds of Pb, Bi or Po weren't tested."}, "notes": ["Spin–orbit coupling is left out. Where an edge is made of the levels of Se, other than s levels, it can change that carrier's mass severalfold, and the other values change with the mass.", "Masses are in electron masses, at the polar phonons' energy from each band edge, and α is the Fröhlich coupling. The model leaves out short-range forces, which can trap a carrier whatever its α.", "Here k is in the reciprocal vectors of the cell that is given.", "The remaining notes are on the crystal's structure and ground state.", "The gap in r²SCAN is typically 20 to 30% too narrow, by our tests."], "caution": "Some of these results are doubtful; see the notes after them.", "structure": {"cell": {"a": 5.46, "b": 7.935, "c": 7.137, "beta": 122.91}, "sites": [["Li", "2a", 0, 0.2395, 0], ["H", "2a", 0.0072, 0.392, 0.6063], ["H", "2a", 0.4996, 0.2269, 0.5605], ["H", "2a", 0.9039, 0.1485, 0.3317], ["Se", "2a", 0.33, 0.1008, 0.7752], ["Se", "2a", 0.6149, 0.3935, 0.2282], ["O", "2a", 0.0764, 0.0247, 0.5226], ["O", "2a", 0.171, 0.2724, 0.8038], ["O", "2a", 0.4164, 0.2904, 0.3009], ["O", "2a", 0.5792, 0.2045, 0.7204], ["O", "2a", 0.8094, 0.2291, 0.1973], ["O", "2a", 0.9015, 0.4801, 0.4811]], "relaxed_in": "r²SCAN", "starting_structure": "a measured one, of the deuterated compound, from the Crystallography Open Database"}, "values": {"electron_frohlich_coupling": 4.82, "electron_polaron_binding_meV": 361, "electron_polaron_mass_m_e": 10.0, "hole_frohlich_coupling": 5.0, "hole_polaron_binding_meV": 372, "hole_polaron_mass_m_e": 13, "mean_longitudinal_polar_phonon_meV": 69}, "ground_state": {"method": "r²SCAN", "program": "dft", "energy_above_hull_meV_per_atom": 0, "magnetic_order": "none"}, "notes_on_the_results": {"notes": ["ε∞ is 2.97 and ε₀ is 7.10, and 1/ε∞ − 1/ε₀, as a mean over directions, is 0.195. The longitudinal polar modes that screen most lie between 31 and 323 meV. One mean stands for them only roughly.", "Electrons, at the zone-boundary point k = (0.5, 0.5, 0): the conductivity mass is 2.6, and α uses ⟨√m⟩² = 2.7. Summed over the polar modes, α is 4.82, and with a mean phonon of 70 meV the length √(ħ/2mω) is 4.5 Å. The polaron is bound by 361 meV, and its mass is 10. So heavy a carrier, with so short a length, may really be a small polaron, which this model doesn't describe.", "Holes, at the zone-boundary point k = (0.5, 0, 0): the conductivity mass is 2.8, and α uses ⟨√m⟩² = 2.9. Summed over the polar modes, α is 5.00, and with a mean phonon of 69 meV the length √(ħ/2mω) is 4.3 Å. The polaron is bound by 372 meV, and its mass is 13. So heavy a carrier, with so short a length, may really be a small polaron, which this model doesn't describe. Another valley at Γ, 0.09 eV further from the gap, is left out."]}, "run_times": {"this_property": ["r²SCAN DFPT Γ-point phonons, permittivity and Born charges with their ground state (24 atoms, 40 k-points, further k-points of its own for the field's response): 51 s on 16 vCPUs (AMD EPYC).", "r²SCAN single point with band energies, 2 runs (24 atoms, 40 k-points): 20 s (bands at 105 k-points) and 21 s (bands at 104 k-points) on 16 vCPUs (AMD EPYC).", "r²SCAN single point with band energies, 3 runs (24 atoms, 40 k-points, bands at 5 k-points): 12 to 14 s each on 4 vCPUs (AMD EPYC), summing to 39 s.", "Together these used 27 vCPU-minutes."]}}